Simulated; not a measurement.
{"formula": "Ti2TaGaC2", "space_group": "P6_3/mmc", "property": "relaxed structure and formation energy", "method": {"name": "r²SCAN", "program": "dft", "known_error": "On alloys and other crystals with few anions or none in our tests, it missed measured formation enthalpies by 0.05 eV per atom and volumes by 1.5% on average. Its competing phases and elements may have used any of our builds. Put on one zero, their energies agreed within 0.13 meV per atom in nine of ten, but about one magnetic run in fifty ended in another state."}, "notes": ["A learned potential took the relaxation's first steps, and DFT finished it. No distortion of lower symmetry was looked for, except any that an order of spins or orbitals brings, so the crystal may be unstable against one.", "The values with spin–orbit coupling rest on a further run, with no atom moved. All the others leave it out.", "The hull is built from a list of measured and predicted phases of these elements, in the same method. Most of those were relaxed by a learned potential and then loosely by DFT, which in a few left the potential's cell as it was.", "In our tests the cohesive energies of 22 transition metals missed by 0.4 eV per atom on average, and a compound carries its elements' errors in proportion.", "The states at the Fermi level are averaged over about 0.1 eV.", "The formation energy is relative to ω-Ti (lower in r²SCAN than its usual form), bcc Ta, α-Ga and graphite.", "Our list of phases has no other structure of this formula, so none was compared."], "structure": {"cell": {"a": 3.116, "c": 18.222}, "sites": [["Ti", "4f", "1/3", "2/3", 0.132], ["Ta", "2a", 0, 0, 0], ["Ga", "2b", 0, 0, 0.25], ["C", "4f", "1/3", "2/3", 0.573]], "relaxed_in": "r²SCAN", "before_relaxation": {"source": "a guess, made by putting other elements into another crystal's structure, and relaxing or resizing it with learned potentials", "space_group": "P6_3/mmc", "cell": {"a": 3.115, "c": 18.274}, "sites": [["Ti", "4f", "1/3", "2/3", 0.1318], ["Ta", "2a", 0, 0, 0], ["Ga", "2b", 0, 0, 0.25], ["C", "4f", "1/3", "2/3", 0.5726]]}}, "values": {"formation_energy_eV_per_atom": -0.879, "energy_above_hull_meV_per_atom": 0, "cohesive_energy_eV_per_atom": 6.78, "band_gap_eV": 0.0, "states_at_fermi_level_per_eV_per_atom": 0.35, "unenhanced_sommerfeld_coefficient_mJ_per_K2_per_mol_of_atoms": 0.83, "density_g_per_cm3": 8.03, "volume_Å3_per_atom": 12.77, "magnetic_order": "none", "formation_energy_with_spin_orbit_eV_per_atom": -0.877, "band_gap_with_spin_orbit_eV": 0.0, "states_at_fermi_level_with_spin_orbit_per_eV_per_atom": 0.33, "dimensions_of_bonding": 3, "is_polar": false, "nearest_neighbours_Å": {"Ti–C": 2.1, "Ta–C": 2.24, "Ti–Ga": 2.8}, "neighbours": {"Ti": "3 C at 2.10 Å, 3 Ga at 2.80 Å, 3 Ta at 3.00 Å and 6 Ti at 3.12 Å", "Ta": "6 C at 2.24 Å, 6 Ti at 3.00 Å and 6 Ta at 3.12 Å [TaC₆ octahedron]", "Ga": "6 Ti at 2.80 Å and 6 Ga at 3.12 Å [anticuboctahedron]", "C": "3 Ti at 2.10 Å and 3 Ta at 2.24 Å [CTi₃Ta₃ octahedron, angles 88 to 96°]"}, "lowest_mixture_of_other_formulas": [{"formula": "TiTaGaC", "space_group": "P6_3mc", "share_of_atoms": 0.5, "formation_energy_eV_per_atom": -0.765, "structure_is_from": "OQMD"}, {"formula": "Ti3GaC2", "space_group": "P6_3/mmc", "share_of_atoms": 0.25, "formation_energy_eV_per_atom": -0.925, "structure_is_by_analogy": true}, {"formula": "Ti2TaC3", "space_group": "Pnma", "share_of_atoms": 0.25, "formation_energy_eV_per_atom": -0.95, "structure_is_from": "Alexandria"}], "energy_above_that_mixture_meV_per_atom": -28}, "notes_on_the_results": {"notes": ["Through its 3 C, Ti shares edges with 3 Ta, and corners with 6 Ti (Ti–C–Ti 96°) and 3 Ta. Through its 6 C, Ta shares edges with 6 Ti and 6 Ta, and corners with 6 Ti. That count leaves out Ga.", "The relaxed crystal is itself among the listed phases, one built by analogy with a form of Ti₂TaAlC₂.", "No lower state came from starting with parallel spins."]}, "run_times": {"relaxation_and_ground_state": ["The learned potential PET-MAD, first guess at the structure, which DFT may not use (12 atoms): 12 s on 4 vCPUs (Intel Xeon).", "r²SCAN single point, 5 runs (12 atoms): from 8 s (242 k-points, light settings) to 15 s (768 k-points) on 4 vCPUs (AMD EPYC), summing to 65 s.", "r²SCAN relaxation (12 atoms, 288 k-points, 5 steps): 10 s on 16 vCPUs (AMD EPYC).", "r²SCAN single point with band energies (12 atoms, 507 k-points, bands at 153 k-points): 9 s on 16 vCPUs (AMD EPYC).", "r²SCAN single point with density of states (12 atoms, 162 k-points, 1,296-point k-mesh for the density of states): 19 s on 4 vCPUs (AMD EPYC).", "r²SCAN+SOC single point with density of states (12 atoms, 162 k-points, 1,296-point k-mesh for the density of states): 23 s on 16 vCPUs (AMD EPYC).", "Together these used 18 vCPU-minutes."]}}